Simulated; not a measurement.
{"series": "NH₃ splitting across Si–Si in amorphous films", "what_changes": "the film", "about": "These values are gathered from the members' own records, and the series may have further members that aren't given here. A pair of members is compared in the methods that have both. The methods disagree on it if two put it in opposite orders, each by more than any stated margin, and it's otherwise too close to tell if one is within that margin. Signs are counted likewise. A percentage is null where the mean size is within the margin. Agreement between methods doesn't show that they're right.", "quantities": [{"quantity": "the lowest top over the free gas, in eV", "methods_and_checks": ["Plane-wave PAW DFT in VASP 6.6.1, at Γ, in periodic amorphous cells with no surface, which a learned potential quenched or annealed and DFT relaxed. The learned potential PET-MAD searched the bonds, and r²SCAN+rVV10 repeated a few. The other methods are single points at its structures. A molecule H–Y splits across a bond M–X, to give M–Y and X–H. It reacts, with no second one to help it, and energies have no zero-point term. A top is a path's highest saddle, and its barrier counts from the lowest minimum found before it, inside the film. A lowest value is among the few bonds that DFT repeated, and a typical one is a mean over about three near the potential's median. Energies over the free gas include the strain of making room in a cell of fixed volume, which a surface would spare, and which can outweigh the bonds' own energies in a dense film or for a large molecule. At a metal, Y usually ends among several cations, of which M is only one and needn't be the nearest, so a film's different bonds can give much the same products. In a silicate X may have no second Si, so that the reaction there cuts no bridge between two Si. These reactions missed our thin check against measurements: the lowest energies of reaction were about 1.1 eV (530%) too low, the measured ones lay between our lowest and typical ones, and one of three orders was wrong. In small molecules all four functionals put such tops about 0.2 eV (15%) under CCSD(T)'s, so their agreement doesn't bound the error. A typical value is also unsure by about 0.2 eV (11 to 27%), from the choice of bonds. In films with a metal, a harder search moved values by up to 0.4 eV (about half their size), and a large molecule's typical ones by far more."], "members": [{"member": "amorphous SiOₓ with x = 1.5", "r²SCAN+rVV10": 0.92, "r²SCAN": 1.19, "rev-vdW-DF2": 0.92, "PBE0-D3(BJ)": 1.05}, {"member": "amorphous SiOₓ with x = 1.75", "r²SCAN+rVV10": 1.32, "r²SCAN": 1.58, "rev-vdW-DF2": 1.29, "PBE0-D3(BJ)": 1.41}, {"member": "hydrogenated amorphous silicon carbide (SiC:H) with 42% H", "r²SCAN+rVV10": 1.43, "r²SCAN": 1.69, "rev-vdW-DF2": 1.38, "PBE0-D3(BJ)": 1.47}, {"member": "hydrogenated amorphous silicon, with 10% H", "r²SCAN": 0.48, "rev-vdW-DF2": 0.44, "PBE0-D3(BJ)": 0.13}, {"member": "silicon-rich hydrogenated amorphous silicon nitride (SiN:H) with 13% H", "note": "The path's stretches weren't all joined by saddles' own descents, so it may have a further hump.", "r²SCAN+rVV10": 0.47, "r²SCAN": 0.72, "PBE0-D3(BJ)": 0.35}]}, {"quantity": "the barrier at the bond with the lowest top, in eV"}, {"quantity": "the lowest energy of reaction, in eV", "methods_and_checks": ["Plane-wave PAW DFT in VASP 6.6.1, at Γ, in periodic amorphous cells with no surface, which a learned potential quenched or annealed and DFT relaxed. The learned potential PET-MAD searched the bonds, and r²SCAN+rVV10 repeated a few. The other methods are single points at its structures. A molecule H–Y splits across a bond M–X, to give M–Y and X–H. It reacts, with no second one to help it, and energies have no zero-point term. A top is a path's highest saddle, and its barrier counts from the lowest minimum found before it, inside the film. A lowest value is among the few bonds that DFT repeated, and a typical one is a mean over about three near the potential's median. Energies over the free gas include the strain of making room in a cell of fixed volume, which a surface would spare, and which can outweigh the bonds' own energies in a dense film or for a large molecule. At a metal, Y usually ends among several cations, of which M is only one and needn't be the nearest, so a film's different bonds can give much the same products. In a silicate X may have no second Si, so that the reaction there cuts no bridge between two Si. These reactions missed our thin check against measurements: the lowest energies of reaction were about 1.1 eV (530%) too low, the measured ones lay between our lowest and typical ones, and one of three orders was wrong. In small molecules all four functionals put such tops about 0.2 eV (15%) under CCSD(T)'s, so their agreement doesn't bound the error. A typical value is also unsure by about 0.2 eV (11 to 27%), from the choice of bonds. In films with a metal, a harder search moved values by up to 0.4 eV (about half their size), and a large molecule's typical ones by far more."], "members": [{"member": "amorphous SiOₓ with x = 1.5", "r²SCAN+rVV10": -1.65, "r²SCAN": -1.42, "rev-vdW-DF2": -1.47, "PBE0-D3(BJ)": -1.57}, {"member": "amorphous SiOₓ with x = 1.75", "r²SCAN+rVV10": -0.93, "r²SCAN": -0.71, "rev-vdW-DF2": -0.69, "PBE0-D3(BJ)": -0.83}, {"member": "hydrogenated amorphous silicon carbide (SiC:H) with 42% H", "r²SCAN+rVV10": -0.38, "r²SCAN": -0.14, "PBE0-D3(BJ)": -0.29}, {"member": "hydrogenated amorphous silicon, with 10% H", "r²SCAN": -0.43, "rev-vdW-DF2": -0.53, "PBE0-D3(BJ)": -0.82}, {"member": "silicon-rich hydrogenated amorphous silicon nitride (SiN:H) with 13% H", "r²SCAN+rVV10": -2.47, "r²SCAN": -2.2, "rev-vdW-DF2": -2.22, "PBE0-D3(BJ)": -2.38}]}, {"quantity": "a typical top over the free gas, in eV", "methods_and_checks": ["Plane-wave PAW DFT in VASP 6.6.1, at Γ, in periodic amorphous cells with no surface, which a learned potential quenched or annealed and DFT relaxed. The learned potential PET-MAD searched the bonds, and r²SCAN+rVV10 repeated a few. The other methods are single points at its structures. A molecule H–Y splits across a bond M–X, to give M–Y and X–H. It reacts, with no second one to help it, and energies have no zero-point term. A top is a path's highest saddle, and its barrier counts from the lowest minimum found before it, inside the film. A lowest value is among the few bonds that DFT repeated, and a typical one is a mean over about three near the potential's median. Energies over the free gas include the strain of making room in a cell of fixed volume, which a surface would spare, and which can outweigh the bonds' own energies in a dense film or for a large molecule. At a metal, Y usually ends among several cations, of which M is only one and needn't be the nearest, so a film's different bonds can give much the same products. In a silicate X may have no second Si, so that the reaction there cuts no bridge between two Si. These reactions missed our thin check against measurements: the lowest energies of reaction were about 1.1 eV (530%) too low, the measured ones lay between our lowest and typical ones, and one of three orders was wrong. In small molecules all four functionals put such tops about 0.2 eV (15%) under CCSD(T)'s, so their agreement doesn't bound the error. A typical value is also unsure by about 0.2 eV (11 to 27%), from the choice of bonds. In films with a metal, a harder search moved values by up to 0.4 eV (about half their size), and a large molecule's typical ones by far more."], "members": [{"member": "amorphous SiOₓ with x = 1.5", "note": "It's over 3 bonds. The potential found a path of this reaction's own at only 14 of 24 random bonds.", "r²SCAN+rVV10": 2.53, "r²SCAN": 2.8, "rev-vdW-DF2": 2.52, "PBE0-D3(BJ)": 2.63}, {"member": "amorphous SiOₓ with x = 1.75", "note": "It's over 3 bonds. The potential found a path of this reaction's own at only 4 of 24 random bonds. ", "r²SCAN+rVV10": 2.81, "r²SCAN": 3.09, "rev-vdW-DF2": 2.82, "PBE0-D3(BJ)": 2.96}, {"member": "hydrogenated amorphous silicon carbide (SiC:H) with 42% H", "note": "It's over 3 bonds. The potential found a path of this reaction's own at only 15 of 40 random bonds. M and X stay bonded at 1 of them.", "r²SCAN+rVV10": 2.85, "r²SCAN": 3.11, "rev-vdW-DF2": 2.84, "PBE0-D3(BJ)": 2.87}, {"member": "hydrogenated amorphous silicon, with 10% H", "note": "It's over 3 bonds. The potential found a path of this reaction's own at only 6 of 24 random bonds. A doubt at one of them: The path's stretches weren't all joined by saddles' own descents, so it may have a further hump.", "r²SCAN+rVV10": 3.61, "r²SCAN": 3.88, "rev-vdW-DF2": 3.38, "PBE0-D3(BJ)": 3.46}, {"member": "silicon-rich hydrogenated amorphous silicon nitride (SiN:H) with 13% H", "note": "It's over 3 bonds. The potential found a path of this reaction's own at only 13 of 24 random bonds. A doubt at one of them: The path's stretches weren't all joined by saddles' own descents, so it may have a further hump.", "r²SCAN+rVV10": 2.48, "r²SCAN": 2.77, "rev-vdW-DF2": 2.5, "PBE0-D3(BJ)": 2.34}], "agreement": {"margin": 0.1, "all methods": {"on_each_member's_sign": {"agree": 5, "disagree": 0}, "on_each_pair's_order": {"agree": 8, "disagree": 0, "too_close_to_tell": 2}}, "r²SCAN against r²SCAN+rVV10": {"on_each_member's_sign": {"agree": 5, "disagree": 0}, "on_each_pair's_order": {"agree": 8, "disagree": 0, "too_close_to_tell": 2}, "mean_difference": 0.274, "mean_absolute_difference_as_percent_of_the_mean_size": 9.6, "mean_absolute_difference_in_changes_between_members_as_percent_of_their_mean_size": 2.7}, "rev-vdW-DF2 against r²SCAN+rVV10": {"on_each_member's_sign": {"agree": 5, "disagree": 0}, "on_each_pair's_order": {"agree": 8, "disagree": 0, "too_close_to_tell": 2}, "mean_difference": -0.044, "mean_absolute_difference_as_percent_of_the_mean_size": 2.0, "mean_absolute_difference_in_changes_between_members_as_percent_of_their_mean_size": 20.2}, "PBE0-D3(BJ) against r²SCAN+rVV10": {"on_each_member's_sign": {"agree": 5, "disagree": 0}, "on_each_pair's_order": {"agree": 8, "disagree": 0, "too_close_to_tell": 2}, "mean_difference": -0.004, "mean_absolute_difference_as_percent_of_the_mean_size": 3.9, "mean_absolute_difference_in_changes_between_members_as_percent_of_their_mean_size": 32.6}}}, {"quantity": "a typical barrier, in eV", "methods_and_checks": ["Plane-wave PAW DFT in VASP 6.6.1, at Γ, in periodic amorphous cells with no surface, which a learned potential quenched or annealed and DFT relaxed. The learned potential PET-MAD searched the bonds, and r²SCAN+rVV10 repeated a few. The other methods are single points at its structures. A molecule H–Y splits across a bond M–X, to give M–Y and X–H. It reacts, with no second one to help it, and energies have no zero-point term. A top is a path's highest saddle, and its barrier counts from the lowest minimum found before it, inside the film. A lowest value is among the few bonds that DFT repeated, and a typical one is a mean over about three near the potential's median. Energies over the free gas include the strain of making room in a cell of fixed volume, which a surface would spare, and which can outweigh the bonds' own energies in a dense film or for a large molecule. At a metal, Y usually ends among several cations, of which M is only one and needn't be the nearest, so a film's different bonds can give much the same products. In a silicate X may have no second Si, so that the reaction there cuts no bridge between two Si. These reactions missed our thin check against measurements: the lowest energies of reaction were about 1.1 eV (530%) too low, the measured ones lay between our lowest and typical ones, and one of three orders was wrong. In small molecules all four functionals put such tops about 0.2 eV (15%) under CCSD(T)'s, so their agreement doesn't bound the error. A typical value is also unsure by about 0.2 eV (11 to 27%), from the choice of bonds. In films with a metal, a harder search moved values by up to 0.4 eV (about half their size), and a large molecule's typical ones by far more."], "members": [{"member": "amorphous SiOₓ with x = 1.5", "note": "It's over 3 bonds. The potential found a path of this reaction's own at only 14 of 24 random bonds.", "r²SCAN+rVV10": 3.06, "r²SCAN": 3.08, "rev-vdW-DF2": 2.98, "PBE0-D3(BJ)": 3.14}, {"member": "amorphous SiOₓ with x = 1.75", "note": "It's over 3 bonds. The potential found a path of this reaction's own at only 4 of 24 random bonds. ", "r²SCAN+rVV10": 2.93, "r²SCAN": 2.93, "rev-vdW-DF2": 2.88, "PBE0-D3(BJ)": 3.03}, {"member": "hydrogenated amorphous silicon carbide (SiC:H) with 42% H", "note": "It's over 3 bonds. The potential found a path of this reaction's own at only 15 of 40 random bonds. M and X stay bonded at 1 of them.", "r²SCAN+rVV10": 3.0, "r²SCAN": 3.0, "rev-vdW-DF2": 2.89, "PBE0-D3(BJ)": 3.01}, {"member": "hydrogenated amorphous silicon, with 10% H", "note": "It's over 3 bonds. The potential found a path of this reaction's own at only 6 of 24 random bonds. A doubt at one of them: The path's stretches weren't all joined by saddles' own descents, so it may have a further hump.", "r²SCAN+rVV10": 2.57, "r²SCAN": 2.58, "rev-vdW-DF2": 2.39, "PBE0-D3(BJ)": 2.59}, {"member": "silicon-rich hydrogenated amorphous silicon nitride (SiN:H) with 13% H", "note": "It's over 3 bonds. The potential found a path of this reaction's own at only 13 of 24 random bonds. A doubt at one of them: The path's stretches weren't all joined by saddles' own descents, so it may have a further hump.", "r²SCAN+rVV10": 2.05, "r²SCAN": 2.05, "rev-vdW-DF2": 2.04, "PBE0-D3(BJ)": 2.01}], "agreement": {"margin": 0.1, "all methods": {"on_each_member's_sign": {"agree": 5, "disagree": 0}, "on_each_pair's_order": {"agree": 7, "disagree": 0, "too_close_to_tell": 3}}, "r²SCAN against r²SCAN+rVV10": {"on_each_member's_sign": {"agree": 5, "disagree": 0}, "on_each_pair's_order": {"agree": 8, "disagree": 0, "too_close_to_tell": 2}, "mean_difference": 0.006, "mean_absolute_difference_as_percent_of_the_mean_size": 0.2, "mean_absolute_difference_in_changes_between_members_as_percent_of_their_mean_size": 2.0}, "rev-vdW-DF2 against r²SCAN+rVV10": {"on_each_member's_sign": {"agree": 5, "disagree": 0}, "on_each_pair's_order": {"agree": 7, "disagree": 0, "too_close_to_tell": 3}, "mean_difference": -0.086, "mean_absolute_difference_as_percent_of_the_mean_size": 3.2, "mean_absolute_difference_in_changes_between_members_as_percent_of_their_mean_size": 16.3}, "PBE0-D3(BJ) against r²SCAN+rVV10": {"on_each_member's_sign": {"agree": 5, "disagree": 0}, "on_each_pair's_order": {"agree": 8, "disagree": 0, "too_close_to_tell": 2}, "mean_difference": 0.034, "mean_absolute_difference_as_percent_of_the_mean_size": 1.8, "mean_absolute_difference_in_changes_between_members_as_percent_of_their_mean_size": 14.3}}}, {"quantity": "a typical energy of reaction, in eV", "methods_and_checks": ["Plane-wave PAW DFT in VASP 6.6.1, at Γ, in periodic amorphous cells with no surface, which a learned potential quenched or annealed and DFT relaxed. The learned potential PET-MAD searched the bonds, and r²SCAN+rVV10 repeated a few. The other methods are single points at its structures. A molecule H–Y splits across a bond M–X, to give M–Y and X–H. It reacts, with no second one to help it, and energies have no zero-point term. A top is a path's highest saddle, and its barrier counts from the lowest minimum found before it, inside the film. A lowest value is among the few bonds that DFT repeated, and a typical one is a mean over about three near the potential's median. Energies over the free gas include the strain of making room in a cell of fixed volume, which a surface would spare, and which can outweigh the bonds' own energies in a dense film or for a large molecule. At a metal, Y usually ends among several cations, of which M is only one and needn't be the nearest, so a film's different bonds can give much the same products. In a silicate X may have no second Si, so that the reaction there cuts no bridge between two Si. These reactions missed our thin check against measurements: the lowest energies of reaction were about 1.1 eV (530%) too low, the measured ones lay between our lowest and typical ones, and one of three orders was wrong. In small molecules all four functionals put such tops about 0.2 eV (15%) under CCSD(T)'s, so their agreement doesn't bound the error. A typical value is also unsure by about 0.2 eV (11 to 27%), from the choice of bonds. In films with a metal, a harder search moved values by up to 0.4 eV (about half their size), and a large molecule's typical ones by far more."], "members": [{"member": "amorphous SiOₓ with x = 1.5", "note": "It's over 3 bonds. The potential found a path of this reaction's own at only 14 of 24 random bonds.", "r²SCAN+rVV10": 0.42, "r²SCAN": 0.68, "rev-vdW-DF2": 0.52, "PBE0-D3(BJ)": 0.52}, {"member": "amorphous SiOₓ with x = 1.75", "note": "It's over 3 bonds. The potential found a path of this reaction's own at only 4 of 24 random bonds.", "r²SCAN+rVV10": 0.19, "r²SCAN": 0.44, "rev-vdW-DF2": 0.39}, {"member": "hydrogenated amorphous silicon carbide (SiC:H) with 42% H", "note": "It's over 3 bonds. The potential found a path of this reaction's own at only 15 of 40 random bonds. M and X stay bonded at 1 of them.", "r²SCAN+rVV10": 1.17, "r²SCAN": 1.41, "rev-vdW-DF2": 1.3, "PBE0-D3(BJ)": 1.13}, {"member": "hydrogenated amorphous silicon, with 10% H", "note": "It's over 3 bonds. The potential found a path of this reaction's own at only 6 of 24 random bonds. ", "r²SCAN+rVV10": 1.46, "r²SCAN": 1.71, "rev-vdW-DF2": 1.4, "PBE0-D3(BJ)": 1.34}, {"member": "silicon-rich hydrogenated amorphous silicon nitride (SiN:H) with 13% H", "note": "It's over 3 bonds. The potential found a path of this reaction's own at only 13 of 24 random bonds.", "r²SCAN+rVV10": 0.74, "r²SCAN": 1.01, "rev-vdW-DF2": 0.92, "PBE0-D3(BJ)": 0.56}]}]}